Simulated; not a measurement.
{"formula": "C9H9Cl3", "space_group": "P-1", "property": "Bader charges", "method": {"name": "r²SCAN+rVV10, with Bader's analysis of the density", "program": "our DFT code", "known_error": "In our tests on over 100 crystals, our DFT code's and VASP's mean charges of an element differed by 0.01 e in the median, and by about 0.3 e at most, in perchlorates, where our DFT code's match a calculation with all the electrons."}, "notes": ["Sites are numbered by element in the order of the structure's list, and are given only where an element's atoms differ by 0.05 e or more.", "A Bader charge is not an oxidation state: in a salt it's usually smaller, and in an alloy it also counts how the atoms share the space.", "Our own script averages the atoms' charges, and gives any maximum of the density on a bond between two like atoms of a non-metal or metalloid to those atoms.", "The remaining notes are on the crystal's structure and ground state.", "In a crystal of molecules, the gap in r²SCAN+rVV10 was typically 35 to 45% narrower than by G₀W₀ in our tests."], "structure": {"cell": {"a": 7.296, "b": 8.668, "c": 8.713, "alpha": 120.04, "beta": 107.97, "gamma": 92.19}, "sites": [["C", "2i", 0.2176, 0.2118, 0.1092], ["C", "2i", 0.2356, 0.3334, 0.312], ["C", "2i", 0.2423, 0.5205, 0.3913], ["C", "2i", 0.2461, 0.2712, 0.4337], ["C", "2i", 0.2561, 0.3813, 0.622], ["C", "2i", 0.2582, 0.6423, 0.5791], ["C", "2i", 0.2606, 0.3016, 0.7402], ["C", "2i", 0.2617, 0.5656, 0.6879], ["C", "2i", 0.2721, 0.8429, 0.6635], ["H", "2i", 0.0922, 0.226, 0.0133], ["H", "2i", 0.1257, 0.1952, 0.6733], ["H", "2i", 0.1468, 0.8823, 0.7059], ["H", "2i", 0.1974, 0.0688, 0.0651], ["H", "2i", 0.2758, 0.8815, 0.5635], ["H", "2i", 0.2732, 0.4053, 0.8839], ["H", "2i", 0.3494, 0.2504, 0.0901], ["H", "2i", 0.3853, 0.2366, 0.7504], ["H", "2i", 0.406, 0.9228, 0.7933], ["Cl", "2i", 0.2286, 0.6017, 0.2422], ["Cl", "2i", 0.246, 0.0414, 0.3502], ["Cl", "2i", 0.2748, 0.7138, 0.921]], "relaxed_in": "r²SCAN+rVV10", "starting_structure": "a measured one from the Crystallography Open Database"}, "values": {"mean_charges_e": {"C": 0.04, "H": 0.05, "Cl": -0.25}, "charges_of_unlike_sites_e": {"C1": -0.02, "C2": 0.08, "C3": 0.05, "C4": 0.04, "C5": 0.08, "C6": 0.07, "C7": -0.01, "C8": 0.04, "C9": -0.01}, "mean_basin_volumes_Å3": {"C": 9.3, "H": 6.2, "Cl": 27.2}}, "ground_state": {"method": "r²SCAN+rVV10", "program": "our DFT code", "energy_above_hull_meV_per_atom": 119, "magnetic_order": "none"}, "run_times": {"this_property": ["Our DFT code, r²SCAN+rVV10 single point with Bader charges (42 atoms, 100 k-points): 28 s on 16 vCPUs (AMD EPYC)."]}}